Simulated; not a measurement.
{"formula": "BaPdPtAl5", "space_group": "Imm2", "property": "electric field gradients and quadrupole couplings", "method": {"name": "r²SCAN", "program": "our DFT code", "known_error": "These runs use's own PAW data, which differ from the ground state's."}, "notes": ["The gradients are for atoms at rest. Vzz is the tensor's principal value of largest size. A coupling is the size of eQVzz/h, for the isotope's tabulated quadrupole moment Q (Stone, IAEA, INDC(NDS)-0833, 2021). A site's number counts its element's sites in the structure's order.", "Spin–orbit coupling is left out, which can move the gradients at and beside Pt. In our tests it moved some heavy elements' by next to nothing, and Bi's in Bi₂Se₃ by over half.", "At Ba, Pd, Al1, Al2 and Al3, a coarser mesh of k-points may change the gradient by up to a quarter, or by 0.04 × 10²¹ V/m² where it is small.", "We haven't compared a gradient at Pt with measurement, so the known error doesn't cover it."], "caution": "Some of these results are doubtful; see the notes after them.", "values": {"sites": {"Ba": {"Vzz_1e21_V_per_m2": 11.6, "asymmetry": 0.39, "isotope": "137Ba", "quadrupole_coupling_size_MHz": 66.3, "highest_NQR_line_MHz": 34.0}, "Pd": {"Vzz_1e21_V_per_m2": 0.98, "asymmetry": 0.59, "isotope": "105Pd", "quadrupole_coupling_size_MHz": 15.7, "highest_NQR_line_MHz": 4.44}, "Pt": {"Vzz_1e21_V_per_m2": -2.7, "asymmetry": 0.95, "Vzz_axis": "along a"}, "Al1": {"Vzz_1e21_V_per_m2": -5.71, "asymmetry": 0.0, "isotope": "27Al", "quadrupole_coupling_size_MHz": 20.2, "highest_NQR_line_MHz": 6.07}, "Al2": {"Vzz_1e21_V_per_m2": 2.48, "asymmetry": 0.5, "isotope": "27Al", "quadrupole_coupling_size_MHz": 8.78, "highest_NQR_line_MHz": 2.52}, "Al3": {"Vzz_1e21_V_per_m2": 2.09, "asymmetry": 0.92, "isotope": "27Al", "quadrupole_coupling_size_MHz": 7.42, "highest_NQR_line_MHz": 1.99}}}, "structure": {"cell": {"a": 4.213, "b": 7.317, "c": 10.336}, "sites": [["Ba", "2a", 0, 0, 0], ["Pd", "2b", 0, 0.5, 0.2308], ["Pt", "2b", 0, 0.5, 0.7705], ["Al", "2b", 0, 0.5, 0.0017], ["Al", "4d", 0, 0.1871, 0.3363], ["Al", "4d", 0, 0.1886, 0.6614]], "relaxed_in": "r²SCAN", "starting_structure": "a calculated one from the Open Quantum Materials Database"}, "ground_state": {"method": "r²SCAN", "program": "our DFT code", "energy_above_hull_meV_per_atom": 1, "magnetic_order": "none"}, "notes_on_the_results": {"notes": ["By Löwdin's projections in our DFT code, Pt's d orbitals hold 9.02 electrons, and dxy + dx²−y² − (dxz + dyz)/2 − dz² is −0.01, with z along the axis of Vzz. These counts move charge from anions to cations, so they compare only between sites with like neighbours, and to about 0.03 electron. A positive imbalance makes Vzz more positive, but uneven p orbitals, which aren't counted, often outweigh it.", "The gradient at Pd and Pt is what is left of large parts that cancel. In our repeats of gradients over 0.3 × 10²¹ V/m² that passed our other checks, our DFT code's and VASP's sizes differed by over a quarter at 3 of 36 sites of Pd.", "Where the asymmetry is near 1, Vzz's sign and axis say little."]}, "run_times": {"this_property": ["Our DFT code, r²SCAN single point with electric field gradients (8 atoms, 2,560 k-points): 2.8 min on 4 vCPUs (Intel Xeon).", "Our DFT code, r²SCAN single point with electric field gradients on a coarser k-mesh as a check (8 atoms, 1,215 k-points): 2.1 min on 4 vCPUs (Intel Xeon).", "Our DFT code, r²SCAN single point (8 atoms, 540 k-points): 25 s on 4 vCPUs (AMD EPYC).", "Together these used 22 vCPU-minutes."]}}